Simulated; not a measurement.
{"formula": "CaIn2", "space_group": "Imma", "property": "plasma frequency and Fermi velocity", "method": {"name": "r²SCAN", "program": "The DFT code and BoltzTraP2 26.3.1", "known_error": "In our tests on 28 metals, its plasma frequencies missed the measured ones by 13% in the median and were mostly too high, most of all in the magnets Fe and FeSn, at 1.7 and 2.6 times the measured."}, "notes": ["BoltzTraP2 interpolated the bands from 530 irreducible k-points. The sums over the Fermi surface are at 300 K, without spin–orbit coupling. The plasma frequency is Drude's, unscreened. All electrons are taken to have one mean free path λ, which isn't calculated. Correlations that make electrons heavier are left out."], "caution": "The crystal's structure or ground state is in some doubt; see the notes after the results.", "structure": {"cell": {"a": 4.971, "b": 7.729, "c": 8.531}, "sites": [["Ca", "4e", 0, 0.25, 0.0382], ["In", "8h", 0, 0.0516, 0.6624]], "relaxed_in": "r²SCAN", "starting_structure": "a calculated one from the Alexandria database"}, "values": {"plasma_frequency_eV": 3.74, "rms_fermi_velocity_1e5_m_per_s": 6.56, "resistivity_times_mean_free_path_1e-16_ohm_m2": 24.4, "lowest_plasma_frequency_eV": 3.0, "highest_plasma_frequency_eV": 4.13, "resistivity_times_mean_free_path_along_best_axis_1e-16_ohm_m2": 20.3, "resistivity_times_mean_free_path_along_worst_axis_1e-16_ohm_m2": 33.0}, "ground_state": {"method": "r²SCAN", "program": "dft", "energy_above_hull_meV_per_atom": 61, "magnetic_order": "none"}, "notes_on_the_results": {"notes": ["The plasma frequency is 4.13 eV along a, 3.98 along c and 3.00 along b, with a root mean square of 3.74. On their own k-mesh, these sums have 0.34 states per eV and atom at the Fermi level.", "The resistivity times λ is 20.3 × 10⁻¹⁶ Ω m² along a, 22.9 along c and 33.0 along b, with a harmonic mean of 24.4.", "The remaining notes are on the crystal's structure and ground state.", "The crystal lies 61 meV per atom above another structure of this formula, one from the Materials Project in space group P6_3/mmc."]}, "run_times": {"this_property": ["r²SCAN single point with band energies (6 atoms, 288 k-points, bands at 89 k-points): 29 s on 4 vCPUs (Intel Xeon).", "r²SCAN single point with band energies, 4 runs (6 atoms, 288 k-points): from 10 s (bands at 206 k-points) to 16 s (bands at 320 k-points) on 16 vCPUs (Intel Xeon), summing to 56 s.", "BoltzTraP2, band interpolation and Boltzmann transport, 3 runs (6 atoms): from 5 s (4 bands, 89 irreducible k-points) to 10 s (5 bands, 530 irreducible k-points) on 4 vCPUs (AMD EPYC), summing to 22 s.", "Together these used 18 vCPU-minutes."]}}